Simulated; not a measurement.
{"formula": "Mo2C", "space_group": "Pbcn", "property": "relaxed structure and ground state", "method": {"name": "r²SCAN+D3", "program": "dft", "in_general": "The crystal is relaxed with density functional theory in a plane-wave PAW code, using r²SCAN+D3, with spin. That is r²SCAN, a meta-GGA functional, with the D3(BJ) correction for dispersion forces. DFT starts from a learned potential's guess (PET-MAD or PET-OMat) where that lies near the starting structure, and from the starting structure too where the guess goes far. A few collinear magnetic orders are tried wherever a moment survives, and the relaxation keeps the starting symmetry unless such an order lowers it. All this is at 0 K, for perfectly ordered crystals, without zero-point energy, spin–orbit coupling or a Hubbard U. D3 adds an attraction between pairs of atoms, whose strength goes by their elements and their numbers of neighbours. It is used with Becke–Johnson damping and without its three-body term. D4 has one, but its pair terms differ too, since they depend on charges and have other fitted numbers. In the binding between layers, chains or molecules, that difference outweighed the triples in about half of 38 crystals that we compared. For some elements the pairs' strength can change abruptly with the number of neighbours, which put steps of up to 75 meV per atom in the energies of their measured crystals as we scaled the cells. Such steps turned up with Cr, Mn, Fe, Co, Ni, Ge, Mo, Tc, Ru, Pd, In, Sn, W, Re, Tl and Pb, though seldom with some of them."}, "notes": ["The dispersion term of r²SCAN+D3 can change abruptly with an atom's number of neighbours. As we scaled measured crystals' cells, this put steps of up to 13 meV per atom in the energies of some with Mo. We didn't check this crystal or its elements' references for such a step. One could make its cell and energy wrong."], "values": {"volume_Å3_per_atom": 12.28, "density_g_per_cm3": 9.19, "formation_energy_eV_per_atom": -0.137, "band_gap_eV": 0.0, "magnetic_order": "none"}, "structure": {"cell": {"a": 4.706, "b": 6.031, "c": 5.192}, "sites": [["Mo", "8d", 0.2449, 0.122, 0.0796], ["C", "4c", 0, 0.3778, 0.25]], "relaxed_in": "r²SCAN+D3", "starting_structure": "a calculated one from the Materials Project", "before_relaxation": {"space_group": "Pbcn", "cell": {"a": 4.729, "b": 6.053, "c": 5.21}, "sites": [["Mo", "8d", 0.2455, 0.122, 0.0795], ["C", "4c", 0, 0.3775, 0.25]]}}, "notes_on_the_results": {"notes": ["Relaxed Mo₂C: space group Pbcn, 12 atoms in the primitive cell, 12.28 Å³ per atom, 9.19 g/cm³", "Neighbours: Mo has 3 C (1 at 2.09, 1 at 2.10 and 1 at 2.12 Å) and 12 Mo at 2.86 to 3.02 Å. C has 6 Mo (2 at 2.09, 2 at 2.10 and 2 at 2.12 Å) [CMo₆ octahedron].", "Formation energy: −0.137 eV per atom, from bcc Mo (space group Im-3m) and graphite (space group P6_3/mmc).", "Magnetism: no moments. No lower state came from starting with parallel spins.", "Band gap (r²SCAN+D3): none, so it is a metal. The density of states at the Fermi level, averaged over about 0.1 eV, is 0.51 per eV per atom."]}, "run_times": {"this_calculation": ["r²SCAN+D3 single point, 5 runs (12 atoms): from 8 s (240 k-points, light settings) to 20 s (588 k-points) on 4 vCPUs (AMD EPYC), summing to 66 s.", "r²SCAN+D3 relaxation, 2 runs (12 atoms, 5 steps): 8 s (252 k-points) and 10 s (588 k-points) on 16 vCPUs (AMD EPYC).", "r²SCAN+D3 single point with band energies (12 atoms, 300 k-points, bands at 270 k-points): 9 s on 16 vCPUs (AMD EPYC).", "s-dftd3, D3 dispersion energies at several volumes (12 atoms): 2 s on 4 vCPUs (Intel Xeon).", "Together these used 12 vCPU-minutes."]}}